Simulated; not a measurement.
{"formula": "Zn2WO4", "space_group": "C2/c", "property": "point defect", "of": {"defect": "Dy on Zn's site"}, "method": {"name": "r²SCAN supercell at one k-point, searched from several starting structures in PBEsol, corrected for its size, and set against HSE06's band edges, with the 4f electrons of Dy held in the core, as many as Dy³⁺ has", "program": "VASP 6.6.1, with our DFT code for the band edges and the permittivity, and pydefect 0.10.1 for the correction", "known_error": "This sort of defect wasn't checked systematically, but donors' levels deeper than 0.1 eV were 0.4 eV from measured ones on average, and anion vacancies' 0.6 eV; any level at which the 4f shell of Dy gains or loses an electron is missing, and so is any charge that needs one; formation energies were 0.5 eV off for Schottky and Frenkel pairs, nearly all in halides, and a like calculation of neutral oxygen vacancies was 0.8 eV off."}, "notes": ["Charges from +1 to −3 were calculated, in a supercell of 70 atoms whose images lie 10.2 Å apart. There, at one mean-value k-point, away from Γ, VASP relaxed 20 defect structures with PBEsol, and then, with r²SCAN, the best at each charge that the defect held. A relaxation stops, often at its first step in the second functional, once it is predicted to gain under 4 meV more in the first or 8 meV in the second, and that gain is counted. One that runs out of steps may have up to 50 meV left. The size correction (after Kumagai and Oba) uses a static permittivity of 13 to 31 by axis.", "The 4f electrons of Dy are held in the core, so any band edge, level or trapping that they would bring is left out.", "This Dy has its usual valence at a charge of +1, so at −1 and −3 the last electrons may be trapped on the host's atoms beside it. Only the nearest neighbours are listed, so longer bonds may be left out.", "The remaining notes are on the crystal's structure and ground state.", "The gap in r²SCAN is typically 20 to 30% too narrow, by our tests."], "caution": "Some of these results are doubtful; see the notes after them.", "structure": {"cell": {"a": 7.924, "b": 10.906, "c": 4.787, "beta": 115.23}, "sites": [["Zn", "8f", 0.1433, 0.1192, 0.4662], ["W", "4e", 0, 0.6029, 0.25], ["O", "8f", 0.1522, 0.4502, 0.1577], ["O", "8f", 0.1512, 0.2948, 0.676]], "relaxed_in": "r²SCAN", "starting_structure": "a calculated one from the Open Quantum Materials Database"}, "values": {"host_band_gap_eV": 1.87, "stable_charges": [1, -1, -3], "further_charges_may_be_stable": true, "transition_levels": [{"charges": "+1/-1", "above_valence_band_eV": 1.19, "below_conduction_band_eV": 0.68}, {"charges": "-1/-3", "above_valence_band_eV": 1.33, "below_conduction_band_eV": 0.54}], "formation_energy_with_fermi_level_at_valence_band_top_eV": {"+1": 2.02, "-1": 4.41, "-2": 5.82, "-3": 7.06}, "formation_energy_with_fermi_level_in_mid_gap_eV": 2.95, "growth_for_these_energies": {"favours_the_defect": "most", "chemical_potentials_from_elements_at_0_K_eV": {"Dy": -5.42, "Zn": -0.07}, "in_equilibrium_with": ["the phases into which the crystal would decompose, in its place", "elemental W", "solid ZnO from the Materials Project", "solid Zn₂W₃O₈ from our own calculations", "solid Dy₂WO₆ from the Materials Project"]}, "capture_of_a_carrier": {"charge_before": -3, "captures": "hole", "zero_phonon_line_eV": 1.24, "relaxation_energy_eV": 0.68, "mean_phonon_energy_meV": 19, "huang_rhys_factor": 36.3, "classical_barrier_to_nonradiative_capture_eV": 0.12, "emission_peak_if_radiative_eV": 0.56, "emission_width_at_300_K_eV": 0.45}}, "ground_state": {"method": "r²SCAN", "program": "our DFT code", "energy_above_hull_meV_per_atom": 92, "magnetic_order": "none"}, "notes_on_the_results": {"notes": ["Aligned by the mean electrostatic potential, HSE06's valence-band top lies 0.14 eV below r²SCAN's, and its conduction-band bottom 0.36 eV above r²SCAN's, whose gap is 1.37 eV with the supercell's settings. These values leave out spin–orbit coupling, which narrows the ground state's gap by 0.05 eV. Unless it is said below, a deep level stays put while those edges move, so its depth changes by that edge's shift.", "The level (+1/−1) takes more than one electron at once (negative U), and there the charge 0 lies 0.11 eV higher with its electron self-trapped (and its self-interaction taken out). The level (−1/−3) takes more than one electron at once, but there the charge −2 lies 0.09 eV higher, so near that a negative U isn't shown.", "At a charge of +1, it has 4 O at 2.12 to 2.39 Å, where Zn had 3 O at 1.99 to 2.22 Å and 1 Zn at 2.33 Å (of which 1 Zn is now 2.73 Å away), and lies 0.5 Å off the site, and one Zn atom has moved 0.8 Å away from the defect's site. At a charge of −1, it has 4 O at 2.15 to 2.37 Å, where Zn had 3 O at 1.99 to 2.22 Å and 1 Zn at 2.33 Å (of which 1 Zn is now 3.17 Å away and 1 O is now 3.96 Å away), and lies 1.8 Å off the site, and 2 Zn atoms have moved 0.6 to 0.8 Å off their sites. At a charge of −3, it has 4 O at 2.07 to 2.41 Å, where Zn had 3 O at 1.99 to 2.22 Å and 1 Zn at 2.33 Å (of which 1 Zn is now 3.17 Å away and 1 O is now 3.82 Å away), and lies 1.8 Å off the site, and one Zn atom has moved 0.7 Å away from the defect's site.", "These energies put the crystal 92 meV per atom above its competing phases of other formulas, so it is taken as level with them, which narrows the chemical potentials' range or fixes them.", "At a charge of −3 the defect can capture a hole from the valence-band top, which frees 1.24 eV. The atoms then move, by 9.3 amu^½ Å in mass-weighted distance, and give 0.68 eV to phonons, so the emission peaks at 0.56 eV. By the forces that set off that motion, the phonons' mean energy is 19 meV, and so the Huang–Rhys factor is 36. That makes the band 0.27 eV wide at half its height in the cold, and 0.45 eV at 300 K. The two states' parabolas cross 0.12 eV up, which is the classical barrier to capture without light. Any error in HSE06's gap passes into these energies. This capture is at the level (−2/−3), 1.24 eV above the valence-band top and 0.63 eV below the conduction-band bottom. That isn't among the levels above, since the state at a charge of −2 misses being stable by 0.09 eV where it comes nearest. In that state, with one unpaired electron and 73% of the atoms' spin on two W, it has 4 O at 2.14 to 2.43 Å, where Zn had 3 O at 1.99 to 2.22 Å and 1 Zn at 2.33 Å (of which 1 Zn is now 3.15 Å away and 1 O is now 4.01 Å away), and lies 1.9 Å off the site, and 2 Zn atoms have moved 0.6 to 0.8 Å off their sites. Stiff modes rule the phonons' mean energy, so the Huang–Rhys factor is a lower bound. This isn't the light of a transition within Dy's own d or f shells, which wasn't calculated. In our tests in GaN, this method's emission peaks were 0.15 to 0.9 eV too low.", "With the Fermi level at the valence-band top, the formation energy is 3.33 eV at a charge of 0. By these runs that charge is never stable.", "O₂ is taken as no richer than at 1000 K and 1 bar, and all else is at 0 K. No growth is in equilibrium with so unstable a crystal. Its own atoms' chemical potentials are on average 0.09 eV higher than those that are used, and one element's may be many times that, which would shift the formation energies, but not the levels."]}, "run_times": {"this_property": ["Our DFT code, r²SCAN single point (14 atoms, 60 k-points): 7 s on 4 vCPUs (AMD EPYC).", "Our DFT code, HSE06 single point with band energies (14 atoms, 90 k-points, bands at 4 k-points): 2.4 min on 16 vCPUs (AMD EPYC).", "Our DFT code, r²SCAN single point with band energies (14 atoms, 96 k-points, bands at 4 k-points): 11 s on 4 vCPUs (AMD EPYC).", "Our DFT code, r²SCAN DFPT Γ-point phonons, permittivity and Born charges with their ground state (14 atoms, 144 k-points, further k-points of its own for the field's response): 2.7 min on 16 vCPUs (AMD EPYC).", "pydefect, finite-size charge corrections, 31 runs: 2 to 4 s each on 4 vCPUs (AMD EPYC), summing to 79 s.", "Its runs, timed or not, include those on the perfect crystal, and any on an element, but not those behind its hull of competing phases."]}}